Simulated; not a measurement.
{"formula": "CaH2", "space_group": "Pnma", "property": "a structure, formation energy and energy above competing phases from up to four learned potentials", "method": {"name": "a look by learned potentials, starting from the crystal as relaxed in r²SCAN", "program": "UPET 0.3.1; MACE 0.3.16; ASE 3.30", "run_in": "the learned potential PET-MAD", "as_run": ["Learned potentials relaxed the crystal again, with its symmetry kept, so the structure and all values here come from their relaxations and not from DFT's. They give no moments and no gap. This is PET-MAD's structure."], "in_general": "Up to four learned potentials, and not DFT, relax the crystal, its elements and its likeliest competing phases: PET-MAD 1.6 and PET-OMATPES, which learned r²SCAN, and PET-OMat and MACE-MPA-0, which learned PBE. The first that suits it gives the values. None has dispersion or tells magnetic orders apart. For nine in ten dense, nonmagnetic crystals, volume was within 1% of r²SCAN's, and energy above competing phases within 25 meV per atom. ASE relaxes each structure, and our own scripts compare their energies. A gas is taken as a solid, with a fixed correction to r²SCAN's gas in the potentials that learned that functional."}, "notes": ["potential | learned from | space group | volume (Å³ per atom) | formation energy (eV per atom) | height above the lowest mixture (meV per atom) | height above the formula's lowest other listed structure (meV per atom)", "Fixed settings of the potentials' relaxations of a crystal and its competing phases, unless a run says otherwise: BFGS moves the atoms and the cell together, in steps of up to 0.15 Å, until the forces are under 0.003 eV/Å or ten energies in a row lie within 0.04 meV per atom. It stops after 300 steps, or fewer in a cell of over 20 atoms, and has then settled only if its energy moved by under 2 meV per atom in the last fifth of those steps."], "structure": {"cell": {"a": 5.888, "b": 3.555, "c": 6.759}, "sites": [["Ca", "4c", 0.2392, 0.25, 0.1111], ["H", "4c", 0.3557, 0.25, 0.4278], ["H", "4c", 0.4737, 0.25, 0.8238]], "relaxed_in": "r²SCAN", "starting_structure": "a measured one from the Crystallography Open Database"}, "values": {"volume_in_a_learned_potential_at_its_own_relaxed_structure_in_Å³_per_atom": 11.79, "formation_energy_in_a_learned_potential_at_its_own_relaxed_structures_in_eV_per_atom": -0.675, "energy_above_competing_phases_in_a_learned_potential_at_its_own_relaxed_structures_in_meV_per_atom": -337}, "notes_on_the_results": {"notes": ["Learned potentials relaxed the crystal again, with its symmetry kept, so the structure and all values here come from their relaxations and not from DFT's. They give no moments and no gap. This is PET-MAD's structure.", "Relaxed CaH₂: space group Pnma, 12 atoms in the primitive cell, 11.79 Å³ per atom, 1.98 g/cm³", "{\"group\": \"Pnma\", \"cell\": {\"a\": 5.893, \"b\": 3.573, \"c\": 6.719}, \"sites\": [[\"Ca\", \"4c\", 0.2397, 0.25, 0.1104], [\"H\", \"4c\", 0.3559, 0.25, 0.4283], [\"H\", \"4c\", 0.4744, 0.25, 0.8235]]}", "Neighbours: Ca has 9 H at 2.24 to 2.61 Å. H1 has 4 Ca (3 at 2.24 and 1 at 2.28 Å). H2 has 5 Ca (1 at 2.37, 2 at 2.50 and 2 at 2.61 Å). The shortest Ca–Ca distance is 3.49 Å.", "PET-MAD | r²SCAN | Pnma | 11.79 | −0.675 | −337 | 2", "PET-OMATPES | r²SCAN | Pnma | 11.85 | −0.663 | −343 | −13", "PET-OMat | PBE | Pnma | 11.88 | −0.554 | −291 | −16", "MACE-MPA-0 | PBE | Pnma | 12.02 | −0.555 | −286 | −30", "Each potential's energies are on its own scale. It relaxed the elements too, and the listed phases that were likeliest to compete: one compound of another formula and one other structure of this formula. In PET-MAD the energy above these competing phases is −337 meV per atom, which is the height above the mixture. The crystal lies within 5 meV per atom of the lowest other listed structure in that potential, which counts as a tie.", "In each potential, the lowest mixture is 67% CaH (from Alexandria, space group P4/nmm) and 33% elemental H (based on a solid in space group Cmce), by atoms. In each potential, the formula's lowest other listed structure is CaH₂ (structure by analogy, space group Fm-3m).", "Relaxing the crystal took 11 steps in PET-MAD, 15 steps in PET-OMATPES (from PET-MAD's result), 15 steps in PET-OMat and 11 steps in MACE-MPA-0."]}, "run_times": {"this_calculation": ["The learned potentials MACE-MPA-0, PET-MAD, PET-OMat and PET-OMATPES, relaxation in each, 8 runs: from 18 s (3 atoms) to 37 s (1 atom) on 4 vCPUs (AMD EPYC), summing to 3.5 min."]}}